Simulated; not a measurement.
{"formula": "Hf3RuAl3Si2", "space_group": "P-62m", "property": "magnetic ground state among collinear orders", "method": {"name": "r²SCAN", "program": "dft", "known_error": "On metals with no moment on V to Ni or in an f shell in our tests, it told rightly whether a magnet has a net moment or is an antiferromagnet in 4 of 7, gave moments to 7 of 18 that have no magnetic order, and made weak magnets' moments several times too large. Its competing phases and elements may have used any of our builds. Put on one zero, their energies agreed within 0.13 meV per atom in nine of ten, but about one magnetic run in fifty ended in another state."}, "notes": ["The moments are spins alone, and a site's is that within a sphere whose radius is about 0.4 of its atom's shortest bond.", "The values with spin–orbit coupling rest on a further run, with no atom moved and the spins started along c. All the others leave it out."], "caution": "Some of these results are doubtful; see the notes after them.", "values": {"magnetic_order": "ferromagnetic", "kind_of_order_is_decided_in_this_method": false, "net_moment_μB_per_formula_unit": 0.27, "magnetisation_T": 0.021, "site_moments_μB": {"Hf": 0.05}, "spin_polarisation_at_fermi_level_percent": -4, "with_spin_orbit": {"net_spin_moment_μB_per_formula_unit": 0.0}, "without_it_on_the_same_k_points": {"net_spin_moment_μB_per_formula_unit": 0.31}, "list_of_orders": [{"order": "parallel spins", "energy_meV_per_magnetic_atom": -1.2}, {"order": "no moments", "energy_meV_per_magnetic_atom": 0}]}, "structure": {"cell": {"a": 6.536, "c": 4.002}, "sites": [["Hf", "3f", 0.4237, 0, 0], ["Ru", "1a", 0, 0, 0], ["Al", "3g", 0.761, 0, 0.5], ["Si", "2d", "1/3", "2/3", 0.5]], "relaxed_in": "r²SCAN", "starting_structure": "a calculated one from the Alexandria database"}, "ground_state": {"method": "r²SCAN", "program": "dft", "energy_above_hull_meV_per_atom": 76}, "notes_on_the_results": {"notes": ["By their coarse meshes of k-points, the list's energies can be several meV off.", "The polarisation is averaged over about 0.1 eV, and is negative since it favours the minority spin.", "The magnetic order is undecided, since the lowest states are too close to rank with confidence. The values are for one of them. DFT often gives a metal weak moments that the real one lacks, so this one's may not be real.", "This is the lowest state found from eight collinear starts. The list's distances and energies, per Hf, are from rougher runs with fewer k-points, on the structure relaxed from parallel spins. With the full k-points, and relaxed only where that promised a gain, the best other state lies 0.8 meV per Hf higher.", "Its states at the Fermi level have no value with spin–orbit coupling, since the ground state and the further runs with it and without it don't all have the same net moment, which may or may not be the coupling's doing.", "The moments vanish in a run with spin–orbit coupling, so the magnetic order that is given may exist only without it."]}}